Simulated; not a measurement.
{"formula": "CoSn4", "space_group": "Ccce", "property": "dilute substitutional solute", "of": {"solute": "Cu"}, "method": {"name": "r²SCAN supercell, relaxed in a fixed cell and corrected for its strain", "program": "dft", "known_error": "In pure non-magnetic metals, plain r²SCAN missed 22 measured heats of solution by 0.13 eV on average and up to 0.5, 32 changes of volume by 0.6 Å³ and up to 3.8, with transition metals' the worst, and 18 bindings with a vacancy by 0.07 eV and up to 0.2, and all three heats at saturation were 0.3 to 0.7 eV too high; no compound was checked; no magnet was checked in this functional."}, "notes": ["One atom of Cu took the place of one of Co or Sn in an antiferromagnetic supercell of 60 atoms that repeats every 11.7 Å, and the atoms were relaxed in the fixed cell. Each of two unlike sites was calculated.", "The values leave out spin–orbit coupling.", "The remaining notes are on the crystal's structure and ground state.", "r²SCAN puts the magnetic metals Cr, Fe and Co too low in energy beside many of their compounds, so one that has been made can seem unstable, most of all where that element is among its competing phases. r²SCAN puts grey tin, the reference for Sn, about 0.1 eV per atom too far below white tin, the metal (against the real difference in Mehl et al., arXiv:2010.07168). So a metal's formation energy can be about 0.1 eV too high for each Sn atom, as our fit to measured intermetallics also finds, with a wide scatter. That changes its energy above the hull only where elemental Sn is a competing phase."], "caution": "Some of these results are doubtful; see the notes after them.", "values": {"heat_of_solution_from_its_element_eV": null, "heat_of_solution_at_saturation_eV": null, "change_of_volume_Å3_per_solute_atom": null}, "structure": {"origin_choice": 2, "cell": {"a": 6.184, "b": 11.729, "c": 6.169}, "sites": [["Co", "4a", 0, 0.25, 0.25], ["Sn", "16i", 0.198, 0.1241, 0.5533]], "relaxed_in": "r²SCAN", "starting_structure": "a calculated one, made by putting other elements into a structure from the Materials Project or the Crystallography Open Database and relaxing it with the learned potential PET-OMat"}, "ground_state": {"method": "r²SCAN", "program": "dft", "energy_above_hull_meV_per_atom": 87, "magnetic_order": "antiferromagnetic", "kind_of_order_is_decided_in_this_method": false}, "notes_on_the_results": {"notes": ["With the Cu on Co or Sn, a check fails. The crystal itself has a lower form, into which the defect lets it relax. With the atom put back, the supercell of 60 atoms relaxes to 6 meV per atom under the crystal, or 0.35 eV in all. There Sn has moved furthest, by 0.36 Å, and to within 0.1 Å the space group is Aea2. In a metal, so small a gain may come from the sampling of k-points. So the numbers below are only as calculated, and none counts as a value.", "Its heat of solution on Co is 0.32 eV, counted from fcc Cu (space group Fm-3m). By these energies the host lies above a mixture of other phases, and so can't grow in equilibrium. The conditions that those would set stand in for its growth, with a chemical potential, counted from the element at 0 K, of 0.00 eV for Co. The heat would be 0.41 eV on Sn. None of the compounds of Cu that were calculated would form first in that growth, so the heat at saturation is the same. The higher the heat at saturation, the less dissolves. The host lies 87 meV per atom above its competing phases of other formulas, and is taken as level with them for the chemical potentials, which is a convention: setting them by the host and some of those phases could move a heat by many times that much.", "With the Cu on Co, relaxing moves the nearest atoms: 8 Sn by between 0.03 Å inwards and 0.15 Å outwards. The Cu ends 0.17 Å off the site, and as nearest neighbours has 8 Sn at 2.71 to 2.78 Å. By the cell's stress and the host's bulk modulus, each atom of Cu would swell the crystal by 8.9 Å³, or 40% of a mean atom's volume. The solute is set against the supercell relaxed without it, which lies 0.35 eV under the undistorted crystal. The Cu itself has next to no moment. The cell has a net moment of 0.90 μB.", "No site between the atoms was calculated. Each cell was relaxed again after the Cu had been pushed 0.3 Å off its place, so that no symmetry could hold it. That lowered the cell's energy by 0.27 eV for the lone Cu on Co, and the results above are for that form. A lower form may still have been missed. Zero-point motion and the entropy of vibrations are left out.", "The remaining notes are on the crystal's structure and ground state.", "The magnetic order is undecided, since the lowest states are too close to rank with confidence. Only some starts reach its moments, and DFT often gives such a metal moments that the real one lacks, so this one's may not be real."]}, "run_times": {"this_property": ["Choice of a supercell: 2 s on 16 vCPUs (AMD EPYC).", "r²SCAN single point (10 atoms, 750 k-points, spin-polarised): 4.8 min on 4 vCPUs (Intel Xeon Platinum 8488C).", "r²SCAN single point, 15 runs (spin-polarised): from 34 s (10 atoms, 750 k-points) to 13 min (60 atoms, 5×5×5 k-mesh) on 16 vCPUs, summing to 83 min.", "r²SCAN relaxation in a fixed cell, 8 runs (60 atoms, 16 k-points, spin-polarised): from 2.4 min (5 steps) to 14 min (8 steps) on 16 vCPUs, summing to 47 min.", "Together these used 35 vCPU-hours.", "Its runs, timed or not, include those on the perfect crystal, but not any shared ones behind its elements' energies and its competing phases."]}}